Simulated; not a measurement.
{"formula": "BaTe3", "space_group": "P-42_1m", "property": "point defect", "of": {"defect": "O on Te's site", "site": ["Te", "4e", 0.2001, 0.7001, 0.4961]}, "method": {"name": "HSE06 supercell at one k-point, with the atoms held where r²SCAN+rVV10 left them after a search in PBEsol, and corrected for its size", "program": "VASP 6.6.1, with our DFT code for the band gap and the permittivities, and pydefect 0.10.1 for the correction", "known_error": "This sort of defect wasn't checked systematically, but donors' levels deeper than 0.1 eV were 0.3 eV from measured ones on average, and anion vacancies' 0.5 eV."}, "notes": ["Charges from +2 to −2 were calculated, in a supercell of 48 atoms whose images lie 11.3 Å apart. There, at one mean-value k-point, away from Γ, VASP relaxed 21 defect structures with PBEsol, and then, with r²SCAN+rVV10, the best at each charge that the defect held. A relaxation stops, often at its first step in the second functional, once it is predicted to gain under 4 meV more in the first or 8 meV in the second, and that gain is counted. One that runs out of steps may have up to 50 meV left. The size correction (after Kumagai and Oba) uses a static permittivity of 20 to 25 by axis. Of two sites it is on the one that is lowest at a charge of 0, by 0.71 eV in PBEsol. Its other charges were started only there, and on another site its levels may differ.", "The remaining notes are on the crystal's structure and ground state.", "Without spin–orbit coupling, a narrow gap in r²SCAN+rVV10 of a compound of Sb, Te, Hg or Tl can be too wide as well as too narrow."], "caution": "Some of these results are doubtful; see the notes after them.", "values": {"host_band_gap_eV": 1.5, "stable_charges": [2, 0, -2], "further_charges_may_be_stable": true, "transition_levels": [{"charges": "+2/0", "above_valence_band_eV": 0.18, "below_conduction_band_eV": 1.31}, {"charges": "0/-2", "above_valence_band_eV": 1.19, "below_conduction_band_eV": 0.31}]}, "structure": {"cell": {"a": 7.967, "c": 4.415}, "sites": [["Ba", "2a", 0, 0, 0], ["Te", "2c", 0, 0.5, 0.1175], ["Te", "4e", 0.2001, 0.7001, 0.4961]], "relaxed_in": "r²SCAN+rVV10", "starting_structure": "a calculated one from the Materials Project"}, "ground_state": {"method": "r²SCAN+rVV10", "program": "our DFT code", "energy_above_hull_meV_per_atom": 0, "magnetic_order": "none"}, "notes_on_the_results": {"notes": ["VASP then ran HSE06 on six of the defect's structures and on the perfect cell, with the atoms held. Those are the states that were stable in r²SCAN or might become so, and the hybrid hasn't tested any other charge. The valence-band top is the perfect cell's highest level, moved by r²SCAN's step from its k-point to the true top, and the gap of 1.5 eV is HSE06's by our DFT code. These values leave out spin–orbit coupling, which narrows the ground state's gap by 0.10 eV.", "As the Fermi level rises through the gap, the defect's charge goes from +2 to 0, then −2. (+2/0) lies 0.18 eV above the valence-band top and 1.31 eV below the conduction-band bottom. It takes more than one electron at once, but there the charge +1 lies 0.04 eV higher, so near that a negative U isn't shown. (0/−2) lies 1.19 eV above the valence-band top and 0.31 eV below the conduction-band bottom. It takes more than one electron at once (negative U), and there the charge −1 lies 0.23 eV higher.", "Counting from the valence-band top, the study from r²SCAN+rVV10's energies, in the same gap, has (+2/0) at 0.17 eV; (0/−2) at 1.10 eV.", "At a charge of 0, it has 1 Te at 1.98 Å, where Te had 1 Te at 2.81 Å, and lies 1.1 Å off the site. At a charge of −2, it has 1 Te at 2.09 Å, where Te had 1 Te at 2.81 Å (of which 1 Te is now 3.68 Å away), and lies 1.5 Å off the site. At a charge of +2, it has 1 Te at 1.88 Å, where Te had 1 Te at 2.81 Å, and lies 2.5 Å off the site.", "At a charge of −2, HSE06 leaves a force of 1.0 eV/Å, net of any in the perfect cell, on an atom, so that state might gain up to some tenths of an eV by relaxing.", "That near the valence-band top, and at so high a charge, (+2/0) may not lie in the gap at all, given the error of the correction for the cell's size.", "At a charge of +2 it has moved so far that it is really an interstitial beside a vacancy. An electron that might trap itself beside it wasn't sought. Only the nearest neighbours are listed, so longer bonds may be left out."]}, "run_times": {"this_property": ["Our DFT code, r²SCAN single point, 2 runs (8 atoms): 7 s (45 k-points) and 15 s (160 k-points) on 4 vCPUs (AMD EPYC).", "Our DFT code, r²SCAN single point with band energies, 5 runs (8 atoms): from 9 s (45 k-points, bands at 13 k-points) to 17 s (45 k-points, bands at 41 k-points) on 4 vCPUs, summing to 69 s.", "Our DFT code, HSE06 single point with band energies (8 atoms, 54 k-points, bands at 6 k-points): 2.2 min on 16 vCPUs (AMD EPYC).", "Our DFT code, r²SCAN DFPT Γ-point phonons, permittivity and Born charges with their ground state (8 atoms, 80 k-points, further k-points of its own for the field's response): 3.0 min on 4 vCPUs (Intel Xeon 6975P-C).", "pydefect, finite-size charge corrections, 43 runs: 2 to 7 s each on 4 vCPUs (AMD EPYC), summing to 2.5 min.", "Its runs, timed or not, include those on the perfect crystal, and the semilocal search for the defect's structures."]}}